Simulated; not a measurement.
{"formula": "CsHoZnTe3", "space_group": "Cmcm", "property": "relaxed structure and ground state", "method": {"name": "vdW-DF2", "program": "VASP 6.6.1", "in_general": "The crystal is relaxed with density functional theory in VASP, a plane-wave PAW code, using vdW-DF2, a nonlocal van der Waals functional, with spin. DFT starts from a learned potential's guess (PET-MAD or PET-OMat) where that lies near the starting structure, and from the starting structure too where the guess goes far. A few collinear magnetic orders are tried wherever a moment survives, and the relaxation keeps the starting symmetry unless such an order lowers it. All this is at 0 K, for perfectly ordered crystals, without zero-point energy, spin–orbit coupling or a Hubbard U. VASP gives the energies, forces and stresses, and our own optimiser moves the atoms and the cell, with the stress corrected for the finite cutoff.", "caveats": ["Holding 4f in the core can leave false steps in formation energy against La and Lu, which keep it in the valence. We haven't measured them in vdW-DF2. A frozen 4f shell overstates the lanthanides' contraction. In our r²SCAN tests against measured cells, insulators' volumes were typically 2% too large with Pr or Nd and 1 to 2% too small with Dy to Tm, against 0.5% too large with Y, La or Lu.", "Spin–orbit coupling, which is left out, may narrow this gap. In our tests on 257 tellurides, pooled over methods from PBE and r²SCAN to hybrids and G₀W₀, it took 0.2 eV off the gap in the median, and up to 0.6.", "Our PAW files hold the 4f electrons of Ho in the core, as those of a trivalent ion, so its 4f moments and levels are left out unless a method treats that shell by name."]}, "notes": ["Ho is calculated as trivalent, with its 4f electrons held in the core, so their moment and levels are left out.", "Holding 4f in the core can leave false steps in formation energy against La and Lu, which keep it in the valence. We haven't measured them in vdW-DF2. A frozen 4f shell overstates the lanthanides' contraction. In our r²SCAN tests against measured cells, insulators' volumes were typically 2% too large with Pr or Nd and 1 to 2% too small with Dy to Tm, against 0.5% too large with Y, La or Lu."], "values": {"volume_Å3_per_atom": 39.42, "density_g_per_cm3": 5.24, "formation_energy_eV_per_atom": -1.146, "band_gap_eV": 1.28, "least_direct_gap_eV": 1.28, "magnetic_order_without_4f_moments": "none"}, "structure": {"cell": {"a": 4.565, "b": 17.239, "c": 12.023}, "sites": [["Cs", "4c", 0, 0.2555, 0.25], ["Ho", "4a", 0, 0, 0], ["Zn", "4c", 0, 0.5427, 0.25], ["Te", "4c", 0, 0.9421, 0.25], ["Te", "8f", 0, 0.3781, 0.5545]], "relaxed_in": "vdW-DF2", "starting_structure": "a measured one from the Crystallography Open Database", "before_relaxation": {"space_group": "Cmcm", "cell": {"a": 4.376, "b": 16.721, "c": 11.582}, "sites": [["Cs", "4c", 0, 0.2555, 0.25], ["Ho", "4a", 0, 0, 0], ["Zn", "4c", 0, 0.5397, 0.25], ["Te", "4c", 0, 0.9411, 0.25], ["Te", "8f", 0, 0.3776, 0.556]]}}, "measured": ["Measured at 153 K: a = 4.376 Å, b = 16.721 Å and c = 11.582 Å (Yao et al., Inorganic Chemistry, 2004; COD 4312035). The relaxed volume is 11.7% larger. In the measured cell, the relaxed fractional coordinates put every atom within 0.05 Å of its measured place."], "notes_on_the_results": {"notes": ["Relaxed CsHoZnTe₃: space group Cmcm, 12 atoms in the primitive cell, 39.42 Å³ per atom, 5.24 g/cm³", "Neighbours: Cs has 8 Te (2 at 3.95, 4 at 4.00 and 2 at 4.23 Å). Ho has 6 Te at 3.17 Å [HoTe₆ octahedron]. Zn has 4 Te (2 at 2.72 and 2 at 2.87 Å) [ZnTe₄ tetrahedron, angles 106 to 120°]. Te1 has 2 Zn at 2.87 Å (106° apart), 2 Ho at 3.17 Å and 2 Cs at 3.95 Å. Te2 has 1 Zn at 2.72 Å, 2 Ho at 3.17 Å and 3 Cs (2 at 4.00 and 1 at 4.23 Å). The shortest Ho–Zn distance is 3.85 Å.", "Formation energy: −1.146 eV per atom, from bcc Cs (space group Im-3m), hcp Ho (space group P6_3/mmc), hcp Zn (space group P6_3/mmc) and trigonal Te (space group P3_121).", "Magnetism: no moments survive from a start with parallel spins. Ho's 4f moment is left out, since its 4f electrons are held in the core.", "Band gap (vdW-DF2): 1.28 eV, direct, at Γ. Spin–orbit coupling, which is left out, may narrow this gap. In our tests on 257 tellurides, pooled over methods from PBE and r²SCAN to hybrids and G₀W₀, it took 0.2 eV off the gap in the median, and up to 0.6."]}, "run_times": {"this_calculation": ["VASP, vdW-DF2 single point (12 atoms, 10 k-points, spin-polarised, light settings): 72 s on 16 vCPUs (AMD EPYC).", "The learned potential PET-OMat, finite-difference Hessian to precondition DFT's relaxation, 2 runs (12 atoms): 7 to 8 s each on 4 vCPUs (AMD EPYC).", "VASP, vdW-DF2 relaxation, 2 runs (12 atoms): 4.5 min (81 k-points, 3 steps) and 8.9 min (10 k-points, 6 steps) on 16 vCPUs (AMD EPYC).", "VASP, vdW-DF2 single point with band energies (12 atoms, 24 k-points, bands at 52 k-points): 2.5 min on 16 vCPUs (AMD EPYC).", "Together these used 4.6 vCPU-hours."]}}